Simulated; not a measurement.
{"formula": "Sr3Pt3Zn2", "space_group": "Cmcm", "property": "electric field gradients and quadrupole couplings", "method": {"name": "r²SCAN", "program": "dft", "known_error": "These runs use's own PAW data, which differ from the ground state's."}, "notes": ["The gradients are for atoms at rest. Vzz is the tensor's principal value of largest size. A coupling is the size of eQVzz/h, for the isotope's tabulated quadrupole moment Q (Stone, IAEA, INDC(NDS)-0833, 2021). A site's number counts its element's sites in the structure's order.", "Spin–orbit coupling is left out, which can move the gradients at and beside Pt. In our tests it moved some heavy elements' by next to nothing, and Bi's in Bi₂Se₃ by over half."], "caution": "Some of these results are doubtful; see the notes after them.", "structure": {"cell": {"a": 4.427, "b": 11.246, "c": 14.85}, "sites": [["Sr", "4c", 0, 0.131, 0.25], ["Sr", "8f", 0, 0.4159, 0.1095], ["Pt", "4c", 0, 0.8203, 0.25], ["Pt", "8f", 0, 0.1125, 0.0392], ["Zn", "8f", 0, 0.2847, 0.5866]], "relaxed_in": "r²SCAN", "starting_structure": "a calculated one from the Alexandria database"}, "values": {"sites": {"Sr1": {"Vzz_1e21_V_per_m2": -4.74, "asymmetry": 0.16, "isotope": "87Sr", "quadrupole_coupling_size_MHz": 34.9, "highest_NQR_line_MHz": 5.81}, "Sr2": {"Vzz_1e21_V_per_m2": 4.65, "asymmetry": 0.59, "isotope": "87Sr", "quadrupole_coupling_size_MHz": 34.3, "highest_NQR_line_MHz": 5.55}, "Pt1": {"Vzz_1e21_V_per_m2": 17.0, "asymmetry": 0.63, "Vzz_axis": "along a"}, "Pt2": {"Vzz_1e21_V_per_m2": -17.4, "asymmetry": 0.92, "Vzz_axis": "towards a neighbouring Pt"}, "Zn": {"Vzz_1e21_V_per_m2": 2.59, "asymmetry": 0.68, "isotope": "67Zn", "quadrupole_coupling_size_MHz": 7.65, "highest_NQR_line_MHz": 2.13}}}, "ground_state": {"method": "r²SCAN", "program": "dft", "energy_above_hull_meV_per_atom": 31, "magnetic_order": "none"}, "notes_on_the_results": {"notes": ["By Löwdin's projections in the DFT code, Pt1's d orbitals hold 9.27 electrons, and dxy + dx²−y² − (dxz + dyz)/2 − dz² is −0.01, with z along the axis of Vzz; Pt2's d orbitals hold 9.27 electrons, and dxy + dx²−y² − (dxz + dyz)/2 − dz² is +0.03, with z along the axis of Vzz. These counts move charge from anions to cations, so they compare only between sites with like neighbours, and to about 0.03 electron. A positive imbalance makes Vzz more positive, but uneven p orbitals, which aren't counted, often outweigh it.", "The gradient at Pt1 and Pt2 is what is left of large parts that cancel.", "At Sr1, Sr2 and Zn, a coarser mesh of k-points may change the gradient by up to a quarter, or by 0.04 × 10²¹ V/m² where it is small.", "We haven't compared a gradient at Pt1 and Pt2 with measurement, so the known error doesn't cover it.", "Where the asymmetry is near 1, Vzz's sign and axis say little."]}, "run_times": {"this_property": ["r²SCAN single point with electric field gradients (16 atoms, 480 k-points): 97 s on 4 vCPUs (Intel Xeon).", "r²SCAN single point with electric field gradients on a coarser k-mesh as a check (16 atoms, 288 k-points): 2.1 min on 4 vCPUs (Intel Xeon).", "r²SCAN single point (16 atoms, 288 k-points): 26 s on 16 vCPUs (AMD EPYC).", "Together these used 22 vCPU-minutes."]}}